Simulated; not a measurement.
{"formula": "CuZn2Ga", "space_group": "Cmcm", "property": "Bader charges", "method": {"name": "r²SCAN, with Bader's analysis of the density", "program": "our DFT code", "known_error": "In our tests on over 100 crystals, our DFT code's and VASP's mean charges of an element differed by 0.01 e in the median, and by about 0.3 e at most, in perchlorates, where our DFT code's match a calculation with all the electrons."}, "notes": ["A Bader charge is not an oxidation state: in a salt it's usually smaller, and in an alloy it also counts how the atoms share the space.", "Our own script averages the atoms' charges, and gives any maximum of the density on a bond between two like atoms of a non-metal or metalloid to those atoms.", "Electrons between the atoms, as in an electride, count as an atom's unless the density has a maximum there.", "The remaining notes are on the crystal's structure and ground state.", "The crystal's structure is within 0.1 Å of space group P6_3/mmc."], "structure": {"cell": {"a": 4.18, "b": 7.2, "c": 7.657}, "sites": [["Cu", "4c", 0, 0.1653, 0.25], ["Zn", "8f", 0, 0.167, 0.5773], ["Ga", "4c", 0, 0.4993, 0.25]], "relaxed_in": "r²SCAN", "starting_structure": "a calculated one from the Alexandria database"}, "values": {"mean_charges_e": {"Cu": -0.41, "Zn": 0.17, "Ga": 0.06}, "mean_basin_volumes_Å3": {"Cu": 13.7, "Zn": 14.0, "Ga": 16.0}}, "ground_state": {"method": "r²SCAN", "program": "our DFT code", "energy_above_hull_meV_per_atom": 68, "magnetic_order": "none"}, "run_times": {"this_property": ["Our DFT code, r²SCAN single point with Bader charges (8 atoms, 768 k-points): 71 s on 4 vCPUs (Intel Xeon)."]}}